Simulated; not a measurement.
{"formula": "Ti3Fe", "space_group": "Cmcm", "property": "plasma frequency and Fermi velocity", "method": {"name": "r²SCAN", "program": "The DFT code and BoltzTraP2 26.3.1", "known_error": "In our tests on 28 metals, its plasma frequencies missed the measured ones by 13% in the median and were mostly too high, most of all in the magnets Fe and FeSn, at 1.7 and 2.6 times the measured."}, "notes": ["BoltzTraP2 interpolated the bands from 392 irreducible k-points. The sums over the Fermi surface are at 300 K, without spin–orbit coupling. The plasma frequency is Drude's, unscreened. All electrons are taken to have one mean free path λ, which isn't calculated. Correlations that make electrons heavier are left out.", "These are the figures of the magnetic order that is given, and can change much with that order.", "The remaining notes are on the crystal's structure and ground state.", "r²SCAN puts the magnetic metals Cr, Fe and Co too low in energy beside many of their compounds, so one that has been made can seem unstable, most of all where that element is among its competing phases.", "r²SCAN can give a metal moments that are too large, or that the real one lacks, and can choose the wrong order."], "structure": {"cell": {"a": 3.013, "b": 10.16, "c": 8.173}, "sites": [["Ti", "4c", 0, 0.0645, 0.25], ["Ti", "8f", 0, 0.366, 0.0583], ["Fe", "4c", 0, 0.7602, 0.25]], "relaxed_in": "r²SCAN", "starting_structure": "a calculated one from the Alexandria database"}, "values": {"plasma_frequency_eV": 2.37, "rms_fermi_velocity_1e5_m_per_s": 1.68, "resistivity_times_mean_free_path_1e-16_ohm_m2": 16.2, "lowest_plasma_frequency_eV": 1.54, "highest_plasma_frequency_eV": 3.44, "resistivity_times_mean_free_path_along_best_axis_1e-16_ohm_m2": 8.47, "resistivity_times_mean_free_path_along_worst_axis_1e-16_ohm_m2": 31.0}, "ground_state": {"method": "r²SCAN", "program": "dft", "energy_above_hull_meV_per_atom": 98, "magnetic_order": "antiferromagnetic"}, "notes_on_the_results": {"notes": ["The plasma frequency is 3.44 eV along a, 1.61 along c and 1.54 along b, with a root mean square of 2.37. On their own k-mesh, these sums have 1.19 states per eV and atom at the Fermi level.", "The resistivity times λ is 8.47 × 10⁻¹⁶ Ω m² along a, 28.2 along c and 31.0 along b, with a harmonic mean of 16.2.", "The remaining notes are on the crystal's structure and ground state.", "Another structure of this formula, one from Alexandria in space group Immm, lies 62 meV per atom below the crystal."]}, "run_times": {"this_property": ["r²SCAN single point with band energies, 5 runs (16 atoms, 400 k-points, spin-polarised): from 19 s (bands at 69 k-points) to 94 s (bands at 392 k-points) on 16 vCPUs, summing to 4.2 min.", "BoltzTraP2, band interpolation and Boltzmann transport, 3 runs (16 atoms, 30 bands): from 6 s (69 irreducible k-points) to 7 s (392 irreducible k-points) on 4 vCPUs (AMD EPYC), summing to 20 s.", "Together these used 69 vCPU-minutes."]}}